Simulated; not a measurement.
{"formula": "Zn3Ti2O7", "space_group": "Cmc2_1", "property": "Seebeck coefficient against doping and temperature", "of": {"carriers": "electrons"}, "method": {"name": "Boltzmann equation at a constant relaxation time, on r²SCAN's bands with spin–orbit coupling", "program": "The DFT code and BoltzTraP2 26.3.1", "known_error": "In our only tests with gaps over 1 eV in r²SCAN, on three oxides and TiCoSb, whose gaps reach 2.2 eV, it fell short of all 14 measured coefficients, typically by a third. Our checks add no k-points between the lines that a note describes, so a value can occasionally be off by several times what they show, above all where many bands cross near an edge, as in a supercell."}, "notes": ["Each mass is that of one parabolic band with as many electrons and the same conductivity or Seebeck coefficient.", "While one sign of carrier conducts, the coefficient depends on how the relaxation time changes with energy, and not on its length. The second set of values has scattering in proportion to the density of states, which in doped crystals missed measurements by more, nearly always falling short, and sometimes had the wrong sign.", "Doping only moves the Fermi level in the static crystal's bands, which is crude at 10²¹ per cm³. Phonon drag and polarons are left out, and whether the crystal can be so doped or so heated isn't calculated.", "The remaining notes are on the crystal's structure and ground state.", "The gap in r²SCAN is typically 20 to 30% too narrow, by our tests."], "caution": "Some of these results are doubtful; see the notes after them.", "values": {"net_doping_per_cm3": [1e+18, 1e+19, 1e+20, 1e+21], "seebeck_coefficient_microvolt_per_K": {"300 K": [-698, -500, -309, -153], "600 K": [-813, -615, -418, -228], "900 K": [-856, -658, -460, -264]}, "seebeck_coefficient_with_scattering_by_density_of_states_microvolt_per_K": {"300 K": [-607, -408, -214, -62], "600 K": [-728, -530, -334, -158], "900 K": [-797, -599, -402, -213]}, "seebeck_coefficient_by_axis_microvolt_per_K": {"a": {"300 K": [-847, -648, -444, -220], "600 K": [-841, -643, -443, -237], "900 K": [-857, -659, -460, -259]}, "b": {"300 K": [-694, -496, -306, -156], "600 K": [-813, -615, -418, -229], "900 K": [-856, -658, -460, -264]}, "c": {"300 K": [-696, -498, -306, -146], "600 K": [-811, -613, -416, -227], "900 K": [-857, -658, -460, -265]}}, "conductivity_over_relaxation_time_1e18_per_ohm_m_s": {"300 K": [0.012, 0.12, 1.2, 10], "600 K": [0.0092, 0.092, 0.91, 8.6], "900 K": [0.0077, 0.077, 0.76, 7.4]}, "conductivity_over_relaxation_time_by_axis_1e18_per_ohm_m_s": {"a": {"300 K": [0.00072, 0.0072, 0.078, 1.2], "600 K": [0.001, 0.01, 0.11, 1.1], "900 K": [0.00092, 0.0092, 0.092, 0.9]}, "b": {"300 K": [0.016, 0.16, 1.5, 13], "600 K": [0.012, 0.12, 1.2, 11], "900 K": [0.0099, 0.099, 0.99, 9.5]}, "c": {"300 K": [0.02, 0.2, 2.0, 16], "600 K": [0.015, 0.15, 1.4, 14], "900 K": [0.012, 0.12, 1.2, 12]}}, "fermi_level_above_the_conduction_band_bottom_eV": {"300 K": [-0.14, -0.08, -0.02, 0.06], "600 K": [-0.36, -0.24, -0.12, 0.01], "900 K": [-0.59, -0.42, -0.24, -0.05]}, "conductivity_mass_in_electron_masses": {"300 K": [2.3, 2.3, 2.4, 2.7], "600 K": [3.1, 3.1, 3.1, 3.3], "900 K": [3.7, 3.7, 3.7, 3.8]}, "seebeck_mass_in_electron_masses": {"300 K": [4.9, 4.9, 5.1, 6.3], "600 K": [5.9, 5.9, 6.0, 6.1], "900 K": [5.5, 5.5, 5.5, 5.5]}, "highest_power_factor_over_relaxation_time_1e10_W_per_m_K2_s": {"300 K": 24, "600 K": 45, "900 K": 51}, "doping_at_that_power_factor_per_cm3": {"300 K": 1e+21, "600 K": 1e+21, "900 K": 1e+21}, "seebeck_coefficient_at_that_power_factor_microvolt_per_K": {"300 K": -153, "600 K": -228, "900 K": -264}, "gap_of_these_bands_eV": 2.95}, "structure": {"cell": {"a": 18.09, "b": 5.168, "c": 5.225}, "sites": [["Zn", "4a", 0, 0.2442, 0], ["Zn", "8b", 0.1991, 0.2717, 0.0772], ["Ti", "8b", 0.1037, 0.2527, 0.5421], ["O", "4a", 0, 0.1319, 0.5875], ["O", "8b", 0.0779, 0.4283, 0.2042], ["O", "8b", 0.1299, 0.0777, 0.8441], ["O", "8b", 0.2046, 0.3588, 0.4567]], "relaxed_in": "r²SCAN", "starting_structure": "a calculated one from the Alexandria database"}, "ground_state": {"method": "r²SCAN", "program": "dft", "energy_above_hull_meV_per_atom": 68, "magnetic_order": "none"}, "notes_on_the_results": {"notes": ["The bands have a gap of 2.95 eV, against a gap of 2.96 eV without spin–orbit coupling.", "Within 0.3 eV of their bottom, the conduction bands have minima at the zone-boundary point k = (1, 0, 0) (one valley), at Γ (one valley, 0.03 eV higher), at Γ (one valley, 0.06 eV higher), at the zone-boundary point k = (0.5, 0.5, 0.5) (one valley, shared by 2 bands, 0.07 eV higher) and further off at other points. Here k is in the reciprocal axes of the conventional cell. Valleys with a barrier of under 15 meV between them count as one. Where two bands cross, the interpolation can make the crossing look like a valley.", "The sums count the calculated bands' states within 1.2 eV of the band edges, with BoltzTraP2's limit on the Fermi function's argument (fd._FD_XMAX) set to 60. For the second set, our script finds the mean squared velocity at each energy in bins of 0.005 meV, on up to eight randomly shifted k-meshes.", "BoltzTraP2 interpolated the bands from 426 k-points that symmetry leaves distinct, and misses further points near the edges by about 1 meV. The crystal's lattice planes lie up to 9.0 Å apart, so each k-point near a band edge was put on a line of 16 across the zone, at right angles to those planes. As a check, the sums were repeated with lines of half as many, and with a Fourier series that is smoother from one line to the next, each time with other random shifts. That changes the given tables of Seebeck coefficients and conductivities by 1% or less, with a coefficient's size taken as at least 86 μV/K and at most 500.", "The values without an axis are for grains of all orientations side by side. It can conduct under 5% as well along a as it does at best, so the coefficient there is of little use.", "The highest power factor is sought among the dopings of 10¹⁷ to 10²¹ per cm³ that give the coefficient the carriers' own sign, and leave the Fermi level within 0.5 eV of the gap. At 300, 600 and 900 K it is still rising at one of those limits."]}, "run_times": {"this_property": ["r²SCAN+SOC single point with band energies, 2 runs (24 atoms, 36 k-points): 36 s (bands at 42 k-points) and 71 s (bands at 113 k-points) on 16 vCPUs (AMD EPYC).", "r²SCAN+SOC single point with band energies, 2 runs (24 atoms, 36 k-points): 92 s (bands at 158 k-points) and 3.1 min (bands at 159 k-points) on 16 vCPUs (Intel Xeon).", "BoltzTraP2, band interpolation and Boltzmann transport, 3 runs (24 atoms, 52 bands): from 45 s (220 irreducible k-points) to 60 s (426 irreducible k-points) on 4 vCPUs (Intel Xeon), summing to 2.6 min.", "BoltzTraP2, band interpolation and search for valleys (24 atoms, 52 bands, 115 irreducible k-points): 5 s on 4 vCPUs (Intel Xeon).", "Together these used 1.9 vCPU-hours."]}}